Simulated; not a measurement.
{"formula": "Rb4Ge3B6O17", "space_group": "Cc", "property": "effective masses", "method": {"name": "r²SCAN without spin–orbit coupling or phonons, as the bare bands' conductivity masses, averaged over each edge's carriers at 300 K", "program": "The DFT code and BoltzTraP2 26.3.1", "known_error": "We have no test on bands as narrow as its holes', whose masses depend strongly on the functional, and whose real carriers often hop as small polarons, while in our tests the electrons' masses of 12 semiconductors were 8% off HSE06's."}, "notes": ["A carrier's mass is the harmonic mean over directions.", "The distance to the next band is the least at one k-point, among the states within 0.1 eV of the edge.", "A density-of-states mass gives the effective density of states at 300 K, and can lie under the conductivity mass where a band isn't parabolic.", "Values are capped at 50 mₑ. A heavier mass is only rough, and the interpolation's noise can make it far too light.", "Coordinates of k are in the reciprocal axes of the conventional cell.", "The remaining notes are on the crystal's structure and ground state.", "The gap in r²SCAN is typically 20 to 30% too narrow, by our tests."], "structure": {"cell": {"a": 11.859, "b": 6.967, "c": 20.259, "beta": 103.81}, "sites": [["Rb", "4a", 0, 0.1672, 0], ["Rb", "4a", 0.0909, 0.2667, 0.1846], ["Rb", "4a", 0.2912, 0.2555, 0.7386], ["Rb", "4a", 0.3025, 0.2418, 0.9224], ["Ge", "4a", 0.1242, 0.2726, 0.3823], ["Ge", "4a", 0.1853, 0.3453, 0.541], ["Ge", "4a", 0.4714, 0.2763, 0.2129], ["B", "4a", 0.0281, 0.0949, 0.8427], ["B", "4a", 0.2906, 0.3164, 0.1003], ["B", "4a", 0.3223, 0.3064, 0.3345], ["B", "4a", 0.3296, 0.025, 0.5858], ["B", "4a", 0.4698, 0.0677, 0.3283], ["B", "4a", 0.4785, 0.2234, 0.0805], ["O", "4a", 0.0428, 0.0549, 0.773], ["O", "4a", 0.0487, 0.2431, 0.531], ["O", "4a", 0.0515, 0.2466, 0.6507], ["O", "4a", 0.0521, 0.292, 0.8634], ["O", "4a", 0.1075, 0.0271, 0.3918], ["O", "4a", 0.1847, 0.4254, 0.0732], ["O", "4a", 0.2066, 0.3589, 0.3264], ["O", "4a", 0.2161, 0.3501, 0.4599], ["O", "4a", 0.2518, 0.1101, 0.094], ["O", "4a", 0.3045, 0.2192, 0.591], ["O", "4a", 0.3314, 0.3612, 0.1745], ["O", "4a", 0.349, 0.1178, 0.3324], ["O", "4a", 0.3798, 0.3508, 0.0642], ["O", "4a", 0.4025, 0.4504, 0.3429], ["O", "4a", 0.4364, 0.0175, 0.0758], ["O", "4a", 0.4695, 0.0543, 0.254], ["O", "4a", 0.4884, 0.1241, 0.8579]], "relaxed_in": "r²SCAN", "starting_structure": "a calculated one from the Materials Project"}, "values": {"electron_mass_mₑ": 0.59, "electron_masses_by_direction_mₑ": {"normal to the ab plane": 0.54, "along a": 0.61, "along b": 0.62}, "electron_density_of_states_mass_mₑ": 0.58, "effective_density_of_conduction_states_at_300_K_per_cm3": 1.1e+19, "conduction_bottom_at": "Γ", "distance_to_the_next_conduction_band_eV": 0.2, "hole_mass_mₑ": "over 50", "hole_masses_by_direction_mₑ": {"at 4° from the normal to the bc plane": 50, "at 4° from c": "over 50", "along b": "over 50"}, "hole_density_of_states_mass_mₑ": 19, "effective_density_of_valence_states_at_300_K_per_cm3": 2.2e+21, "valence_top_at": "zone-boundary point k = (0.5, 0.5, −0.5)", "distance_to_the_next_valence_band_eV": 0.0}, "ground_state": {"method": "r²SCAN", "program": "dft", "energy_above_hull_meV_per_atom": 0, "magnetic_order": "none"}, "notes_on_the_results": {"notes": ["The valence band comes within 0.02 eV of its top at Γ too.", "Holes, whose edge lies at the zone-boundary point k = (0.5, 0.5, −0.5): 49.9 mₑ at 4° from the normal to the bc plane, 110 at 4° from c and 130 along b, with a harmonic mean of 81. Their band comes within 0.02 eV of that edge at Γ, where the gap counts as direct. Their density-of-states mass, with all bands and valleys, is 19.5 mₑ. At the edge's own wavevector, the next band lies 0.06 eV lower. Among the states within 0.1 eV of the edge, that vertical distance falls to zero.", "The interpolation failed our checks on a uniform k-mesh of 72 points, so these masses are from one of 189, with any finer points near the band edges."]}, "run_times": {"this_property": ["r²SCAN single point with band energies, 14 runs (60 atoms, 15 k-points): from 12 s (bands at 1 k-point) to 4.8 min (bands at 320 k-points) on 16 vCPUs, summing to 35 min.", "BoltzTraP2, band interpolation and Boltzmann transport (60 atoms, 8 bands, 273 irreducible k-points): 10 s on 4 vCPUs (Intel Xeon).", "BoltzTraP2, band interpolation and Boltzmann transport (60 atoms, 8 bands, 888 irreducible k-points): 41 s on 32 vCPUs (AMD EPYC).", "Together these used 9.6 vCPU-hours."]}}